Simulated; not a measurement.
{"material": "amorphous SiO₂/largely crystalline HfO₂ with an oxide layer of 75% Yb and 25% In", "family": "dipole layers between amorphous silica and largely crystalline hafnia", "design": {"dopant": "Yb", "codopant": "In", "share": 25}, "added_cations_1e14_per_cm2": {"In": 1.81, "Yb": 5.44}, "method": "Learned potentials made this structure. NEP89 quenched the two films, and PET-MAD relaxed them, and then, with every mass set to 25 u, melted the middle of the stack at 5000 K, held it at 3200 K for 4.5 ps, cooled it to 1400 K in 9 ps and then to 100 K, and relaxed it. r²SCAN in VASP at 420 eV (PAW, Γ point, dipole correction) then relaxed it for up to 12 steps, towards 0.12 eV/Å. Atoms tagged 0 stayed where the potentials put them, and those tagged 2 moved as one body. A threshold shift is the vacuum step of a blank, which is the same stack with a layer of HfO₂, less this stack's. The learned potential is poor for open 4f shells, so it melted Lu in place of Yb, and only the DFT relaxation tells the two apart. There Yb is trivalent, with its 4f electrons held in the core, so their levels are left out of the gap. Our DFT code has no PAW file of Eu, Gd or Yb with 4f in the core, so VASP calculated these cells. The undoped ones are our DFT code's.", "check_against_measurements": "This method missed its check: for six elements, differences between mean shifts were 0.32 V off, where 0.25 was allowed and predicting no change gives 0.44. That supports a large change's direction, and not its size. The other quantities are unchecked. No measured shift was compared for In. No measured shift was compared for Yb.", "limits": "There is no silicon channel, gate metal or fixed charge, and the layer was put at the interface by hand. The potentials have no explicit long-range electrostatics. PET-MAD's energies favour large dipoles more than r²SCAN's do, so it probably exaggerates differences between layers. The slab's free faces can set its gap. The melt's height is fixed by an assumed volume for each oxide, which the added thickness mostly repeats.", "note": "This is one small glass. Its step scatters from glass to glass by 0.6 to 1.2 V, depending on the layer, so only the mean of many is a prediction. A state's shares are of its weight inside VASP's PAW spheres, and another division would give other shares.", "zero_of_the_shifts": "The blank only adds HfO₂ to HfO₂, which should shift nothing, yet its vacuum step lies 0.26 ± 0.05 V from that of the stack with no layer, for an unknown cause. So the zero of these shifts is unsure by about that much, and those from the blank were mostly more negative than the measured ones. This layer's mean shift is negative from the blank and positive from the stack with no layer, so the calculation doesn't show which way it moves a threshold.", "threshold_shift_of_all_cells_V": {"mean": -0.165, "standard_error": 0.072, "cells": 125, "mean_from_the_stack_with_no_layer": 0.103}, "r2SCAN": {"vacuum_step_hafnia_less_silica_eV": 0.479, "slab_gap_eV": 2.236, "highest_filled_state_shares": {"O": 0.94, "Si": 0.0, "Hf": 0.06, "Yb": 0.0, "In": 0.0}, "lowest_empty_state_shares": {"O": 0.43, "Si": 0.04, "Hf": 0.0, "Yb": 0.04, "In": 0.49}, "threshold_shift_V": -2.064, "largest_force_left_eV_per_angstrom": 0.124, "dopants": {"In": {"effective_coordination_number": 4.24, "oxygen_bond_angstrom": 2.117, "share_of_its_oxygens_on_Si": 0.56, "share_of_its_oxygens_on_Hf": 0.44}, "Yb": {"effective_coordination_number": 5.49, "oxygen_bond_angstrom": 2.22, "share_of_its_oxygens_on_Si": 0.52, "share_of_its_oxygens_on_Hf": 0.48}}, "Si_O_Si_bridges": 41, "oxygens_on_one_Si": 14, "O_O_bonds": 0}, "structure_from_the_learned_potentials": {"cell_angstrom": [10.5, 10.5, 29.0], "elements": "O O Si O O O O Si O O O Si O O O Si O Si Si O O O O O O O Si O Si Si O O O Si O O Si O Si O Si O O O O Si O O Si O Si O O O O Si O O Si O O Si Si O O Si Si O Si Si O O O Hf O Hf O Hf Hf Hf Hf Hf O O O O O Hf O O O O O O O Hf O Hf O Hf O Hf O O Hf O Hf O Hf O O O Hf O O O O Hf O O O O O Hf O Hf Hf O O O Hf O Hf O O O O Hf O Hf O O O O O O Yb O In O Yb O Yb Yb O Yb O Yb O O O O O In", "tags": "01110110011110011111010011011001010100000110011000001100011110110000110111122212122222121112121122212221112212111122212212121121121111112222212111111111111111111111", "positions_angstrom": [[8.967, 6.445, 8.278], [0.297, 1.377, 13.162], [3.282, 2.694, 11.301], [4.801, 6.943, 9.797], [9.405, 0.626, 8.164], [7.261, 7.013, 13.374], [7.467, 4.573, 14.652], [9.169, 3.607, 6.409], [5.308, 5.463, 5.45], [9.403, 4.852, 10.443], [6.876, 9.046, 12.376], [2.826, 10.02, 11.303], [9.471, 8.312, 12.235], [7.286, 8.563, 8.042], [1.901, 3.538, 7.691], [9.52, 1.729, 12.22], [7.973, 10.185, 10.268], [2.084, 4.309, 9.077], [8.556, 1.005, 9.486], [2.587, 9.649, 9.728], [4.008, 9.13, 7.531], [3.634, 4.754, 9.228], [6.119, 5.39, 7.883], [0.86, 5.498, 8.952], [2.308, 6.956, 10.942], [8.446, 0.563, 12.696], [3.455, 10.267, 8.526], [8.922, 3.188, 12.458], [2.066, 8.108, 15.041], [6.698, 5.622, 6.331], [3.082, 10.198, 5.369], [9.617, 1.611, 10.577], [2.336, 0.606, 7.703], [7.934, 7.78, 12.042], [7.866, 4.524, 5.984], [3.1, 1.071, 11.57], [9.377, 0.523, 6.537], [7.292, 7.122, 5.976], [1.704, 3.716, 6.088], [3.676, 7.601, 5.235], [1.979, 0.696, 6.108], [9.361, 8.894, 18.018], [4.004, 8.945, 11.639], [3.804, 6.419, 7.415], [4.608, 0.813, 9.049], [9.75, 4.503, 11.995], [5.992, 0.846, 11.437], [8.884, 2.026, 6.085], [8.414, 7.812, 8.952], [9.402, 3.874, 7.994], [4.685, 5.792, 8.606], [0.396, 0.261, 5.96], [2.069, 3.223, 10.297], [7.545, 9.155, 15.85], [2.661, 4.949, 5.526], [9.754, 5.168, 8.899], [0.123, 4.007, 5.727], [3.174, 3.419, 12.724], [7.278, 10.446, 11.715], [9.148, 5.718, 12.839], [7.777, 7.385, 10.466], [7.172, 8.71, 6.408], [8.21, 5.875, 14.158], [7.124, 1.868, 9.311], [8.358, 9.813, 6.039], [4.127, 9.036, 5.914], [3.829, 6.07, 5.832], [2.122, 2.226, 5.532], [3.943, 7.336, 11.15], [5.645, 1.615, 10.03], [5.762, 9.239, 5.742], [9.826, 8.581, 9.209], [0.769, 4.351, 12.424], [3.795, 2.889, 17.568], [5.711, 2.742, 16.596], [3.833, 9.411, 22.23], [0.332, 5.529, 23.71], [2.08, 1.574, 23.333], [0.759, 8.064, 18.465], [7.328, 4.167, 22.24], [5.746, 5.639, 19.672], [2.081, 6.826, 23.338], [9.071, 5.577, 21.758], [7.333, 7.974, 23.765], [9.069, 0.326, 21.747], [0.331, 7.972, 23.76], [5.024, 4.973, 17.828], [0.331, 4.163, 22.235], [2.01, 9.734, 17.929], [1.444, 7.52, 13.684], [2.538, 7.026, 18.681], [5.584, 8.296, 21.949], [10.09, 6.308, 17.717], [2.08, 5.576, 21.754], [8.487, 4.124, 17.745], [9.148, 5.477, 19.509], [7.328, 2.722, 23.762], [7.33, 9.412, 22.23], [9.077, 3.05, 21.946], [9.406, 2.528, 17.112], [9.08, 8.296, 21.946], [0.33, 9.412, 22.231], [7.325, 0.28, 23.704], [0.273, 4.262, 20.015], [5.556, 9.621, 19.163], [0.399, 9.646, 20.023], [9.076, 1.576, 23.332], [5.579, 3.05, 21.948], [1.976, 5.372, 19.662], [5.582, 5.578, 21.756], [9.904, 1.372, 18.62], [8.203, 1.587, 15.961], [2.144, 0.361, 19.587], [5.246, 0.024, 15.053], [3.832, 0.277, 23.703], [2.082, 3.047, 21.943], [0.331, 2.72, 23.755], [6.453, 0.799, 16.497], [5.578, 0.327, 21.744], [3.831, 7.971, 23.76], [2.141, 4.964, 14.881], [2.081, 8.297, 21.946], [7.32, 9.272, 20.169], [5.582, 6.826, 23.343], [3.78, 9.823, 20.1], [0.854, 5.306, 16.382], [5.579, 1.572, 23.333], [7.366, 4.514, 20.158], [3.864, 4.656, 20.103], [0.323, 0.279, 23.703], [8.927, 10.317, 19.417], [0.293, 6.834, 19.988], [8.197, 7.547, 16.911], [6.328, 6.788, 16.167], [0.173, 3.447, 15.835], [7.582, 6.567, 18.625], [7.328, 5.53, 23.72], [9.08, 6.827, 23.342], [3.828, 2.719, 23.762], [3.831, 4.163, 22.237], [2.078, 0.324, 21.75], [5.1, 9.088, 17.282], [3.831, 5.529, 23.712], [1.387, 7.388, 16.337], [2.603, 2.149, 18.999], [3.681, 8.066, 15.318], [2.428, 5.672, 12.907], [2.886, 2.091, 15.969], [0.598, 8.07, 10.653], [7.175, 0.364, 18.348], [5.892, 8.48, 14.715], [1.646, 9.709, 15.006], [0.091, 9.68, 13.541], [4.292, 7.105, 17.337], [4.338, 6.479, 12.431], [3.439, 10.4, 16.313], [9.097, 6.571, 15.331], [1.717, 2.89, 14.311], [1.362, 9.628, 11.876], [4.758, 2.854, 10.574], [2.118, 4.544, 17.689], [4.599, 0.946, 17.852], [5.207, 7.512, 19.276], [6.693, 4.566, 16.543]]}, "structure_after_r2SCAN": {"cell_angstrom": [10.5, 10.5, 29.0], "elements": "O O Si O O O O Si O O O Si O O O Si O Si Si O O O O O O O Si O Si Si O O O Si O O Si O Si O Si O O O O Si O O Si O Si O O O O Si O O Si O O Si Si O O Si Si O Si Si O O O Hf O Hf O Hf Hf Hf Hf Hf O O O O O Hf O O O O O O O Hf O Hf O Hf O Hf O O Hf O Hf O Hf O O O Hf O O O O Hf O O O O O Hf O Hf Hf O O O Hf O Hf O O O O Hf O Hf O O O O O O Yb O In O Yb O Yb Yb O Yb O Yb O O O O O In", "tags": "01110110011110011111010011011001010100000110011000001100011110110000110111122212122222121112121122212221112212111122212212121121121111112222212111111111111111111111", "positions_angstrom": [[8.967, 6.445, 8.278], [0.224, 1.328, 13.115], [3.251, 2.65, 11.285], [4.784, 6.918, 9.819], [9.405, 0.626, 8.164], [7.059, 6.892, 13.244], [7.192, 4.375, 14.408], [9.169, 3.607, 6.409], [5.308, 5.463, 5.45], [9.36, 4.822, 10.409], [6.783, 8.975, 12.29], [2.744, 9.982, 11.285], [9.336, 8.244, 12.216], [7.286, 8.563, 8.042], [1.901, 3.538, 7.691], [9.449, 1.691, 12.187], [7.912, 10.159, 10.218], [2.083, 4.31, 9.079], [8.523, 0.983, 9.47], [2.588, 9.62, 9.703], [4.008, 9.13, 7.531], [3.645, 4.726, 9.193], [6.119, 5.39, 7.883], [0.86, 5.498, 8.952], [2.31, 6.851, 10.905], [8.402, 0.49, 12.647], [3.455, 10.267, 8.526], [8.836, 3.14, 12.408], [1.772, 7.889, 14.904], [6.698, 5.622, 6.331], [3.082, 10.198, 5.369], [9.587, 1.57, 10.557], [2.336, 0.606, 7.703], [7.812, 7.682, 11.988], [7.866, 4.524, 5.984], [3.038, 1.035, 11.544], [9.377, 0.523, 6.537], [7.292, 7.122, 5.976], [1.704, 3.716, 6.088], [3.676, 7.601, 5.235], [1.979, 0.696, 6.108], [9.113, 8.579, 17.835], [3.912, 8.906, 11.66], [3.804, 6.419, 7.415], [4.608, 0.813, 9.049], [9.669, 4.46, 11.96], [5.964, 0.828, 11.427], [8.884, 2.026, 6.085], [8.414, 7.812, 8.952], [9.402, 3.874, 7.994], [4.685, 5.792, 8.606], [0.396, 0.261, 5.96], [2.058, 3.208, 10.278], [7.25, 8.915, 15.709], [2.661, 4.949, 5.526], [9.754, 5.168, 8.899], [0.123, 4.007, 5.727], [3.119, 3.373, 12.703], [7.219, 10.379, 11.676], [8.973, 5.655, 12.75], [7.704, 7.327, 10.402], [7.172, 8.71, 6.408], [7.946, 5.705, 14.02], [7.105, 1.871, 9.299], [8.358, 9.813, 6.039], [4.127, 9.036, 5.914], [3.829, 6.07, 5.832], [2.122, 2.226, 5.532], [3.905, 7.3, 11.172], [5.633, 1.615, 10.034], [5.762, 9.239, 5.742], [9.827, 8.543, 9.291], [0.687, 4.329, 12.376], [3.612, 2.614, 17.484], [5.501, 2.444, 16.419], [3.578, 9.069, 22.002], [0.076, 5.188, 23.482], [1.825, 1.232, 23.106], [0.497, 7.757, 18.297], [7.073, 3.825, 22.012], [5.51, 5.327, 19.469], [1.826, 6.485, 23.11], [8.816, 5.235, 21.531], [7.078, 7.633, 23.537], [8.813, -0.016, 21.519], [0.075, 7.63, 23.533], [4.788, 4.672, 17.629], [0.075, 3.822, 22.008], [1.775, 9.406, 17.749], [1.259, 7.347, 13.48], [2.256, 6.676, 18.416], [5.328, 7.954, 21.722], [9.868, 5.968, 17.57], [1.824, 5.234, 21.527], [8.27, 3.791, 17.529], [8.906, 5.158, 19.33], [7.073, 2.38, 23.535], [7.075, 9.071, 22.003], [8.822, 2.708, 21.719], [9.226, 2.234, 16.908], [8.824, 7.955, 21.719], [0.074, 9.07, 22.004], [7.07, -0.062, 23.477], [0.016, 3.944, 19.799], [5.313, 9.335, 18.99], [0.142, 9.317, 19.815], [8.821, 1.234, 23.105], [5.324, 2.708, 21.721], [1.718, 5.057, 19.467], [5.327, 5.237, 21.529], [9.672, 1.041, 18.392], [8.014, 1.302, 15.771], [1.886, 0.02, 19.407], [4.986, -0.232, 14.905], [3.577, -0.065, 23.476], [1.827, 2.705, 21.716], [0.076, 2.378, 23.528], [6.252, 0.509, 16.321], [5.322, -0.015, 21.517], [3.576, 7.629, 23.533], [2.017, 4.805, 14.825], [1.826, 7.955, 21.718], [7.083, 8.951, 19.95], [5.327, 6.484, 23.115], [3.522, 9.48, 19.888], [0.649, 5.041, 16.281], [5.323, 1.231, 23.106], [7.114, 4.189, 19.939], [3.615, 4.308, 19.868], [0.067, -0.063, 23.475], [8.68, 10.016, 19.22], [0.061, 6.52, 19.811], [7.887, 7.304, 16.764], [6.052, 6.525, 15.978], [-0.01, 3.216, 15.648], [7.339, 6.234, 18.43], [7.072, 5.188, 23.493], [8.824, 6.485, 23.115], [3.572, 2.377, 23.535], [3.576, 3.821, 22.01], [1.822, -0.018, 21.523], [4.848, 8.799, 17.111], [3.575, 5.187, 23.484], [1.011, 7.15, 16.128], [2.376, 1.788, 18.81], [3.381, 7.807, 15.191], [2.41, 5.538, 12.896], [2.707, 1.834, 15.863], [0.541, 7.91, 10.772], [6.946, 0.056, 18.163], [5.595, 8.232, 14.57], [1.401, 9.505, 14.913], [-0.095, 9.665, 13.464], [4.062, 6.811, 17.164], [4.308, 6.488, 12.483], [3.217, 10.15, 16.201], [8.795, 6.346, 15.239], [1.642, 2.736, 14.265], [1.27, 9.598, 11.84], [4.731, 2.84, 10.581], [1.891, 4.193, 17.54], [4.424, 0.667, 17.709], [4.972, 7.198, 19.078], [6.482, 4.269, 16.342]]}, "run_times": ["melt and quench of 2 cells with the learned potential PET-MAD, 64 runs (164 atoms): 4,088 to 6,541 s each on 4 vCPUs (AMD EPYC).", "r²SCAN relaxation in VASP, 127 runs (164 atoms): 902 to 9,894 s each on 16 vCPUs (AMD EPYC, Intel Xeon).", "HSE06 single point in VASP, 4 runs (164 atoms): 1,234 to 2,274 s each on 16 vCPUs (AMD EPYC).", "r²SCAN relaxation in VASP, with no result as it passed its time limit: 24,004 s on 16 vCPUs (AMD EPYC)."]}